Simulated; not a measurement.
{"formula": "HfZrFeRh", "space_group": "F-43m", "property": "Bader charges", "method": {"name": "r²SCAN, with Bader's analysis of the density", "program": "our DFT code", "known_error": "In our tests on over 100 crystals, our DFT code's and VASP's mean charges of an element differed by 0.01 e in the median, and by about 0.3 e at most, in perchlorates, where our DFT code's match a calculation with all the electrons."}, "notes": ["A Bader charge is not an oxidation state: in a salt it's usually smaller, and in an alloy it also counts how the atoms share the space.", "Our own script averages the atoms' charges, and gives any maximum of the density on a bond between two like atoms of a non-metal or metalloid to those atoms.", "Electrons between the atoms, as in an electride, count as an atom's unless the density has a maximum there.", "The values leave out spin–orbit coupling.", "The remaining notes are on the crystal's structure and ground state.", "r²SCAN puts the magnetic metals Cr, Fe and Co too low in energy beside many of their compounds, so one that has been made can seem unstable, most of all where that element is among its competing phases.", "r²SCAN can give a metal moments that are too large, or that the real one lacks, and can choose the wrong order."], "caution": "The crystal's structure or ground state is in some doubt; see the notes after the results.", "structure": {"cell": {"a": 6.464}, "sites": [["Hf", "4a", 0, 0, 0], ["Zr", "4b", 0.5, 0.5, 0.5], ["Fe", "4c", 0.25, 0.25, 0.25], ["Rh", "4d", 0.75, 0.75, 0.75]], "relaxed_in": "r²SCAN", "starting_structure": "a calculated one from the Alexandria database"}, "values": {"mean_charges_e": {"Hf": 1.42, "Zr": 1.46, "Fe": -0.98, "Rh": -1.9}, "mean_basin_volumes_Å3": {"Hf": 14.1, "Zr": 13.7, "Fe": 17.2, "Rh": 22.5}}, "ground_state": {"method": "r²SCAN", "program": "our DFT code", "energy_above_hull_meV_per_atom": 79, "magnetic_order": "ferromagnetic", "kind_of_order_is_decided_in_this_method": false}, "notes_on_the_results": {"notes": ["The remaining notes are on the crystal's structure and ground state.", "The magnetic order is undecided, since the lowest states are too close to rank with confidence."]}, "run_times": {"this_property": ["Our DFT code, r²SCAN single point with Bader charges (4 atoms, 3,456 k-points, spin-polarised): 87 s on 4 vCPUs (AMD EPYC)."]}}